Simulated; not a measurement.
{"formula": "RbCdP", "space_group": "P-6m2", "property": "effective masses", "method": {"name": "r²SCAN+rVV10 without spin–orbit coupling or phonons, as the bare bands' conductivity masses, averaged over each edge's carriers at 300 K", "program": "The DFT code and BoltzTraP2 26.3.1", "known_error": "In our tests against HSE06 with spin–orbit coupling, r²SCAN's mean masses were 8% off for the electrons of 12 semiconductors and 13% off for the holes of nine, which were mostly too light."}, "notes": ["A carrier's mass is the harmonic mean over directions.", "The distance to the next band is the least at one k-point, among the states within 0.1 eV of the edge.", "Spin–orbit coupling splits a degenerate valence top, and can make the holes' density-of-states mass lighter."], "caution": "The crystal's structure or ground state is in some doubt; see the notes after the results.", "values": {"electron_mass_mₑ": 0.089, "electron_masses_by_direction_mₑ": {"in the ab plane": 0.065, "along c": 0.34}, "electron_density_of_states_mass_mₑ": 0.1, "effective_density_of_conduction_states_at_300_K_per_cm3": 8.5e+17, "conduction_bottom_at": "Γ", "distance_to_the_next_conduction_band_eV": 1.81, "hole_mass_mₑ": 0.43, "hole_masses_by_direction_mₑ": {"in the ab plane": 0.29, "along c": 8.1}, "hole_density_of_states_mass_mₑ": 1.3, "effective_density_of_valence_states_at_300_K_per_cm3": 3.5e+19, "valence_top_at": "A", "distance_to_the_next_valence_band_eV": 0.0}, "structure": {"cell": {"a": 4.389, "c": 5.318}, "sites": [["Rb", "1a", 0, 0, 0], ["Cd", "1d", "1/3", "2/3", 0.5], ["P", "1f", "2/3", "1/3", 0.5]], "relaxed_in": "r²SCAN+rVV10", "starting_structure": "a calculated one from the Alexandria database"}, "ground_state": {"method": "r²SCAN+rVV10", "program": "dft", "energy_above_hull_meV_per_atom": 22, "magnetic_order": "none"}, "notes_on_the_results": {"notes": ["Two bands meet at the valence top, to within 5 meV.", "The remaining notes are on the crystal's structure and ground state.", "The crystal lies 22 meV per atom above another structure of this formula, one from Alexandria in space group P4/nmm.", "At its size, the gap in r²SCAN+rVV10 is typically 20 to 40% too narrow, by our tests, and can be under half the real one."]}, "run_times": {"this_property": ["r²SCAN+rVV10 single point with band energies, 6 runs (3 atoms, 294 k-points): from 8 s (bands at 72 k-points) to 14 s (bands at 91 k-points) on 4 vCPUs (Intel Xeon), summing to 68 s.", "BoltzTraP2, band interpolation and Boltzmann transport (3 atoms, 3 bands, 399 irreducible k-points): 32 s on 4 vCPUs (Intel Xeon).", "Together these used 6.7 vCPU-minutes."]}}